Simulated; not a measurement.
{"formula": "LiEuUF8", "space_group": "I-4", "property": "Bader charges", "method": {"name": "r²SCAN+U (U = 1 eV on uranium), with Bader's analysis of the density", "program": "our DFT code", "known_error": "In our tests on over 100 crystals, our DFT code's and VASP's mean charges of an element differed by 0.01 e in the median, and by about 0.3 e at most, in perchlorates, where our DFT code's match a calculation with all the electrons."}, "notes": ["Sites are numbered by element in the order of the structure's list, and are given only where an element's atoms differ by 0.05 e or more.", "A Bader charge is not an oxidation state: in a salt it's usually smaller, and in an alloy it also counts how the atoms share the space.", "Our own script averages the atoms' charges, and gives any maximum of the density on a bond between two like atoms of a non-metal or metalloid to those atoms.", "The values leave out spin–orbit coupling.", "The remaining notes are on the crystal's structure and ground state.", "r²SCAN can make the volume of a compound of divalent Eu 5% too small. It also binds trivalent Eu too weakly, by about 0.6 eV for each Eu atom beyond its usual error, in our test against measurement.", "The ground state's moments on uranium are the spins alone, without the orbital moments that spin–orbit coupling brings. The real moments on uranium, and their order, may be quite different, or they may vanish.", "r²SCAN+U can choose the wrong magnetic order, or give one to a crystal that really has none."], "caution": "Some of these results are doubtful; see the notes after them.", "structure": {"cell": {"a": 5.308, "c": 11.126}, "sites": [["Li", "2a", 0, 0, 0], ["Eu", "2c", 0, 0.5, 0.25], ["U", "2b", 0, 0, 0.5], ["F", "8g", 0.17, 0.2025, 0.6582], ["F", "8g", 0.1669, 0.7234, 0.0749]], "relaxed_in": "r²SCAN+U (U = 1 eV on uranium)", "starting_structure": "a calculated one, made by putting other elements into a structure from the Materials Project or the Crystallography Open Database and relaxing it with the learned potential PET-OMat"}, "values": {"mean_charges_e": null}, "ground_state": {"method": "r²SCAN+U", "program": "our DFT code", "energy_above_hull_meV_per_atom": 46, "magnetic_order": "ferromagnetic", "kind_of_order_is_decided_in_this_method": false}, "notes_on_the_results": {"notes": ["A run for this analysis departs from the ground state's: a moment differs by 12.17 μB. So one of the two isn't converged, or they are in different states. For that reason its figures, which follow, don't count as the crystal's values.", "Bader charges, in e, as each element's mean: Li +0.92, Eu +2.21, U +3.01 and F −0.77.", "Where an element's atoms differ, their charges by site are: F1 −0.75 and F2 −0.79.", "The atoms' regions have mean volumes, in Å³, of: Li 3.2, Eu 15.1, U 15.2 and F 15.3.", "The remaining notes are on the crystal's structure and ground state.", "Its Eu has a moment of about 6 μB, which marks it as trivalent, or nearly so. The real trivalent ion has no moment in its ground state, since its orbital moment, which is left out here, cancels its spin. r²SCAN+U also puts its one empty majority-spin 4f level at or just above the Fermi level, which closes any real gap or makes it far too narrow.", "The magnetic order is undecided, since the lowest states are too close to rank with confidence.", "An order of the f orbitals strains the crystal by up to 0.9% and shifts atoms by up to 0.04 Å, which is averaged out in the structure that is given.", "The ground state's Fermi level lies less than 0.1 eV above a gap of about 0.4 eV, with 1 electron between them for every 11 atoms, and less than 0.1 eV below a gap of about 1.4 eV, with 1 hole between them for every 11 atoms. r²SCAN puts europium's filled 4f states too high, which often closes a gap, and then makes its magnetic order unreliable. In that functional the crystal's electrons nearly fill whole bands, so the real one may well be a semiconductor."]}, "run_times": {"this_property": ["Our DFT code, r²SCAN+U single point with Bader charges, with its SCF unconverged (11 atoms, 640 k-points, spin-polarised): 9.7 min on 16 vCPUs (Intel Xeon).", "Our DFT code, r²SCAN+U single point with Bader charges (11 atoms, 640 k-points, spin-polarised): 34 min on 16 vCPUs (Intel Xeon).", "Together these used 12 vCPU-hours."]}}